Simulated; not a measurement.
{"formula": "Ca6As2PN", "space_group": "P2_1/c", "property": "band gap", "method": {"name": "HSE06, without phonons or spin–orbit coupling, but for the values that name the coupling", "program": "dft", "known_error": "In our tests on 150 semiconductors to which it gave 1 to 4 eV, HSE06 missed the measured gap by 0.3 eV on average, and was up to about 1 eV too narrow in ionic ones."}, "structure": {"cell": {"a": 6.899, "b": 7.251, "c": 12.028, "beta": 124.96}, "sites": [["Ca", "4e", 0.1599, 0.045, 0.2666], ["Ca", "4e", 0.2633, 0.6812, 0.0524], ["Ca", "4e", 0.3799, 0.2117, 0.0576], ["As", "4e", 0.2664, 0.0647, 0.7491], ["P", "2a", 0, 0, 0], ["N", "2d", 0.5, 0, 0.5]], "relaxed_in": "r²SCAN+rVV10", "starting_structure": "a calculated one from the Alexandria database"}, "values": {"band_gap_eV": 1.88, "gap_type": "direct", "valence_top_at": "Γ", "conduction_bottom_at": "Γ", "least_direct_gap_eV": 1.88, "band_gap_with_spin_orbit_eV": 1.87}, "ground_state": {"method": "r²SCAN+rVV10", "program": "dft", "energy_above_hull_meV_per_atom": 58, "band_gap_eV": 1.62, "magnetic_order": "none"}, "notes_on_the_results": {"notes": ["The gap with spin–orbit coupling is HSE06's, less the 0.01 eV that the coupling takes from the gap in r²SCAN on this structure."]}, "run_times": {"this_property": ["HSE06 single point with band energies (20 atoms, 24 k-points, bands at 4 k-points): 32 s on 32 vCPUs (AMD EPYC).", "r²SCAN single point (20 atoms, 24 k-points): 23 s on 4 vCPUs (AMD EPYC).", "r²SCAN single point (20 atoms, 90 k-points): 13 s on 16 vCPUs (AMD EPYC).", "r²SCAN single point with band energies (20 atoms, 24 k-points, bands at 53 k-points): 14 s on 16 vCPUs (AMD EPYC).", "r²SCAN single point with band energies (20 atoms, 24 k-points, bands at 5 k-points): 11 s on 4 vCPUs (AMD EPYC).", "r²SCAN+SOC single point with band energies (20 atoms, 24 k-points, with a search for the band edges over many further k-points): 29 s on 16 vCPUs (AMD EPYC).", "Together these used 34 vCPU-minutes.", "Of these, the runs added for a study of the band edges with spin–orbit coupling (methods run: r²SCAN, r²SCAN+SOC) used 17 vCPU-minutes.", "A calculation may also rest on runs that weren't added for it."]}}